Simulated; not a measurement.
{"formula": "C6H14N2O10", "space_group": "P-1", "property": "spin–orbit splittings at the band edges", "method": {"name": "r²SCAN with spin–orbit coupling", "program": "dft", "known_error": "In our tests on 11 semiconductors with no atom heavier than tellurium, r²SCAN's split-off energies were typically 5% under the measured ones (in Carrier and Wei, arXiv:cond-mat/0403409), while its gaps are usually too narrow, and its spin splittings have had only one test against measurement (Sakano et al., arXiv:1205.3005)."}, "notes": ["The bands, and so the gap, were made self-consistent with spin–orbit coupling, with no atom moved.", "The crystal has an inversion, which with time reversal keeps every level twofold, so no band's spins are split.", "Coordinates of k are in the reciprocal axes of the conventional cell.", "The remaining notes are on the crystal's structure and ground state.", "In a crystal of molecules, the gap in r²SCAN+rVV10 was typically 35 to 45% narrower than by G₀W₀ in our tests."], "values": {"r²SCAN_gap_without_the_coupling_eV": 2.88, "r²SCAN_gap_with_the_coupling_eV": 2.88, "valence_top_at": "zone-boundary point k = (0, 0.5, 0)", "conduction_bottom_at": "zone-boundary point k = (0.5, 0, 0)", "valence_spin_splitting_meV": 0, "valence_spin_splitting_coefficient_α_eV_Å": 0, "conduction_spin_splitting_meV": 0, "conduction_spin_splitting_coefficient_α_eV_Å": 0}, "structure": {"cell": {"a": 4.617, "b": 7.785, "c": 7.937, "alpha": 64.96, "beta": 86, "gamma": 86.76}, "sites": [["C", "2i", 0.0421, 0.3742, 0.1928], ["C", "2i", 0.0394, 0.4164, 0.8627], ["C", "2i", 0.0753, 0.7, 0.9366], ["H", "2i", 0.0661, 0.6321, 0.2281], ["H", "2i", 0.1611, 0.9692, 0.8476], ["H", "2i", 0.2771, 0.3536, 0.2023], ["H", "2i", 0.3118, 0.6862, 0.9335], ["H", "2i", 0.3435, 0.9928, 0.1602], ["H", "2i", 0.3929, 0.2826, 0.8254], ["H", "2i", 0.4842, 0.8761, 0.3457], ["O", "2i", 0.0136, 0.1085, 0.1157], ["O", "2i", 0.0486, 0.279, 0.5131], ["O", "2i", 0.3038, 0.8191, 0.5859], ["O", "2i", 0.3441, 0.3982, 0.8442], ["O", "2i", 0.4795, 0.083, 0.7879], ["N", "2i", 0.0792, 0.7325, 0.6108]], "relaxed_in": "r²SCAN+rVV10", "starting_structure": "a measured one from the Crystallography Open Database"}, "ground_state": {"method": "r²SCAN+rVV10", "program": "dft", "energy_above_hull_meV_per_atom": 348, "magnetic_order": "none"}, "notes_on_the_results": {"notes": ["Without the coupling, neither edge is a threefold level that lies clear of the other bands, so no split-off energy is given.", "The remaining notes are on the crystal's structure and ground state.", "Its volume ends 5% smaller than in the measured structure from which it began. The calculation leaves out thermal and zero-point expansion."]}, "run_times": {"this_property": ["r²SCAN single point, 2 runs (32 atoms): 4 s (45 k-points) and 12 s (160 k-points) on 16 vCPUs (Intel Xeon).", "r²SCAN single point with band energies, 3 runs (32 atoms, 45 k-points): from 5 s (bands at 15 k-points) to 12 s (bands at 170 k-points) on 16 vCPUs (Intel Xeon), summing to 24 s.", "r²SCAN+SOC single point with band energies (32 atoms, 45 k-points, with a search for the band edges over many further k-points): 16 s on 16 vCPUs (Intel Xeon).", "Together these used 15 vCPU-minutes."]}}